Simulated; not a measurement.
{"kind": "a ferroelectric domain wall's energy and its barrier to moving", "material": "GaP", "phase": "wurtzite (P6₃mc), whose non-polar parent has flat hexagonal layers. That phase is assumed, and needn't be the stable one, nor switch in practice", "condition": "a bulk crystal strained across its polar axis, by +3% in both directions, with c relaxed, as in a film", "wall": "180° wall on (21-30), an IDB* with a kink every 2½ cells, whose step moves those kinks", "method": "Plane-wave PAW DFT at 0 K, with no applied field and no zero-point energy, in our DFT code, whose builds are named with the runs below. The main method is r²SCAN+rVV10, on whose forces the structures were relaxed. The periodic cell has 108 sites and two walls, and is 35 Å long. Its first two vectors are the single domain's, and its third was free, under that domain's own stress, so that the energies are enthalpies. The two domains were joined at a plane and relaxed, from 3 starts. The learned potential PET-MAD then relaxed 15 shaken or shifted copies of one wall, and found no other low form that passed our tests. The step is a climbing elastic band of 7 images, on which one wall moves by 1.29 Å to its next like place, everywhere at once. PET-MAD relaxed 4 starting paths, and DFT 2 of them, with steps that the potential proposed. All that was done again in r²SCAN and PBEsol, each from its own relaxed crystal. The values in LDA and HSE06 are single points on the main method's structures, stretched to each one's own lattice, which tend to agree better than separate relaxations would. VASP 6.6.1 repeated the main method's points, with its own PAW potentials at 600 eV, and a roughly converged run put another spin state of one structure 1.6 eV higher. Our DFT code's energies are on a 3×2×1 k-mesh through Γ, where the relaxations had it shifted, at a cutoff of 360 eV (300 in HSE06). Its search for lower electronic states was on for each of those points, which were closed shells, without spin. A real wall moves far more easily, by small nuclei and with the help of heat.", "numerical_checks": "In a few early wurtzites and PbTiO₃, VASP's wall energies and barriers on the same structures lay within 3% of these. In 19 walls a search three times as wide changed no energy by over 0.1%, and lowered no barrier by over 3.4 mJ/m² (7%). In short cells of 17 wurtzites and PbTiO₃ the RPA's wall energies lay 3 to 14% over r²SCAN's, and its barriers within 9%. In AgI, CuI and CuBr its energies were 25 to 290% higher, and its barriers up to 41%. In nine fluorites its energies lay within 3%, but for the Pbca wall's, which were about 10 mJ/m² (35 to 71%) lower, and its barriers were up to 54% higher. In longer cells GaN's values moved by under 1%, and the energy and barrier of PbTiO₃'s 90° wall by 1.5 and 11%.", "series": ["The 180° wall on (21-30), an IDB* with a kink every 2½ cells, whose step moves those kinks, in bulk GaP that is strained across its polar axis, changing the biaxial strain"], "lab_check": "No measured barrier or binding energy was found, nor any directly measured wall energy, so those are unchecked. The main method met five of six marks on walls' structure and gap, which were set beforehand. At GaN's (10-10) wall one domain's Ga layers lie 7.5 pm along c from the other's N layers, against a measured 8 ± 1 (7% less), and the wall expands by 4.7 pm, against 0 ± 4, which is the miss (1.7% of the planes' spacing; Labat et al., doi:10.1021/acsnano.5b03857). That plane is lower than (11-20), as is seen. The gap there is unchanged within 0.4%, where luminescence suggests a fall of 0.55% (arXiv:1607.04036). That met its mark only barely, so small changes of a gap shouldn't be trusted. In GaN with 31% Sc, the steps between facing columns are 2% larger for the metals, and 15% smaller for N, than those imaged in a film that its authors modelled at that share (arXiv:2312.08645).", "doubts": ["Some of these results are doubtful; see the notes after them."], "wall_energy_mJ_per_m2": {"r²SCAN+rVV10": 243.2, "r²SCAN": 226.4, "PBEsol": 213.3, "LDA": 232.5, "HSE06": 216.4, "r²SCAN+rVV10 in VASP": 238.6}, "barrier_to_one_step_mJ_per_m2": {"r²SCAN+rVV10": 171.9, "r²SCAN": 172.5, "PBEsol": 160.6, "LDA": 167.7, "HSE06": 171.0, "r²SCAN+rVV10 in VASP": 170.7}, "agreement": "The methods agree on the sign of the wall's energy, and span 12% of the largest value. The methods agree on the sign of the barrier, and span 7% of the largest value.", "frame": "The wall lies in the xy plane, with the domain A above it and B below, and a step moves it upwards, so that B grows. From the non-polar parent, A's cations are shifted against its anions towards +x, and B's towards −x, and at a 90° wall both towards +z as well. A row is a line of atoms along x.", "in_r²SCAN+rVV10": {"single_domain": {"lattice_Å": {"a": 3.946, "c": 6.26}, "tensile_stress_GPa": {"a": 5.8, "c": 0.0}, "change_of_polarisation_as_the_wall_passes_by_Berry_phases_µC_per_cm2": 179.7}, "expansion_across_the_wall_pm": 10, "offset_of_A's_cation_lattice_from_B's_along_x_and_y_pm": [93, 1], "rows_across_the_wall": {"columns": "element, height above the wall (Å), shift along x (Å) from the middle of its three anions in the basal plane and the two along c", "rows": ["Ga -8.2 -0.759", "Ga -7.3 -0.759", "Ga -6.9 -0.759", "Ga -6.0 -0.758", "Ga -5.6 -0.762", "Ga -4.7 -0.760", "Ga -4.3 -0.763", "Ga -3.4 -0.762", "Ga -3.0 -0.766", "Ga -2.2 -0.761", "Ga -1.7 -0.648", "Ga -0.9 -0.643", "Ga -0.4 -0.649", "Ga 0.4 0.649", "Ga 0.9 0.643", "Ga 1.7 0.647", "Ga 2.2 0.761", "Ga 3.0 0.766", "Ga 3.4 0.762", "Ga 4.3 0.763", "Ga 4.7 0.760", "Ga 5.6 0.761", "Ga 6.0 0.758", "Ga 6.9 0.759", "Ga 7.3 0.759", "Ga 8.2 0.759", "Ga 8.6 0.759"]}, "bonds_and_charges": {"about": "An ion's neighbours are the counter-ions within 1.27 times the mean of its three shortest bonds.", "in_a_domain": {"Ga": {"ions_by_number_of_neighbours": {"4": 2}, "shortest_mean_longest_bond_Å": [2.371, 2.394, 2.402], "least_and_most_Bader_charge": [0.92, 0.92]}, "P": {"least_and_most_Bader_charge": [-0.92, -0.92]}}, "within_2.9_Å_of_the_wall": {"Ga": {"ions_by_number_of_neighbours": {"4": 8}, "shortest_mean_longest_bond_Å": [2.358, 2.392, 2.435], "least_and_most_Bader_charge": [0.92, 0.93]}, "P": {"least_and_most_Bader_charge": [-0.93, -0.92]}}, "the_same_at_the_top_of_the_step": {"Ga": {"ions_by_number_of_neighbours": {"3": 1, "4": 8}, "shortest_mean_longest_bond_Å": [2.348, 2.388, 2.437], "least_and_most_Bader_charge": [0.91, 0.95]}, "P": {"least_and_most_Bader_charge": [-1.03, -0.91]}}}, "step": {"wall's_area_in_the_cell_Å2": 65.4, "images'_energies_meV": [0, 280, 702, 411, 703, 495, 148, 9, 0], "share_of_the_step's_dipole_by_formal_charges": [0.0, 0.1, 0.29, 0.49, 0.71, 0.83, 0.93, 0.99, 1.0], "furthest_move": "Ga, by 0.95 Å", "order": "The cell's 2 moving rows go one after another."}}, "in_r²SCAN": {"lattice_Å": {"a": 3.958, "c": 6.278}, "tensile_stress_GPa": {"a": 5.7, "c": 0.0}, "change_of_polarisation_as_the_wall_passes_by_Berry_phases_µC_per_cm2": 178.7}, "in_PBEsol": {"lattice_Å": {"a": 3.948, "c": 6.252}, "tensile_stress_GPa": {"a": 5.4, "c": 0.0}, "change_of_polarisation_as_the_wall_passes_by_Berry_phases_µC_per_cm2": 179.5}, "band_edges": {"about": "On the k-mesh, with the potentials lined up in the middles of the domains.", "r²SCAN+rVV10": {"gap_of_a_single_domain_eV": 1.168, "gap_of_the_cell_with_walls_eV": 1.117, "shifts_of_its_valence_and_conduction_edges_eV": [0.04, -0.01]}, "HSE06": {"gap_of_a_single_domain_eV": 1.559, "gap_of_the_cell_with_walls_eV": 1.511, "shifts_of_its_valence_and_conduction_edges_eV": [0.04, 0.0]}}, "structure_in_r²SCAN+rVV10": {"about": "The atoms within 5.5 Å of the plane where the domains were joined, in Å.", "cell": [[6.26, 0.0, 0.0], [0.0, 10.44, 0.0], [0.0, 3.74, 35.074]], "atoms": ["Ga -0.548 6.715 -4.785", "P 3.341 6.706 -4.785", "Ga 2.580 8.942 -4.360", "P 0.210 8.950 -4.346", "Ga -0.551 2.990 -3.487", "P 3.346 2.986 -3.503", "Ga 2.576 5.213 -3.063", "P 0.215 5.223 -3.066", "Ga -0.550 9.706 -2.190", "P 3.352 9.684 -2.211", "Ga 2.575 1.466 -1.828", "P 0.196 1.494 -1.778", "Ga -0.552 6.017 -0.942", "P 3.333 5.966 -0.923", "Ga 2.575 8.182 -0.520", "P 0.203 8.221 -0.477", "Ga 0.390 2.258 0.524", "P 2.762 2.219 0.481", "Ga 3.517 4.423 0.945", "P -0.368 4.474 0.926", "Ga 0.390 8.974 1.831", "P 2.769 8.946 1.782", "Ga 3.516 0.735 2.194", "P -0.386 0.756 2.215", "Ga 0.389 5.227 3.066", "P 2.750 5.217 3.069", "Ga 3.517 7.450 3.491", "P -0.380 7.454 3.506", "Ga 0.386 1.498 4.364", "P 2.755 1.490 4.350", "Ga 3.514 3.726 4.788", "P -0.376 3.734 4.788"]}, "notes_on_the_results": {"doubts": ["In PBEsol: On the shifted k-mesh the wall's energy differs by +7 mJ/m² (3%)."]}, "run_times": ["r²SCAN+rVV10 relaxation of the unit cell in our DFT code, with starts or steps proposed by the learned potential PET-MAD, and its Berry phases, 2 runs (4 atoms): 29 to 48 s each on 8 vCPUs (AMD EPYC).", "r²SCAN+rVV10 relaxations and elastic bands of a clean wall in our DFT code, with starts or steps proposed by the learned potential PET-MAD (108 atoms): 2,107 s on 16 vCPUs (AMD EPYC 9755).", "r²SCAN+rVV10 single points in our DFT code, with a search for lower electronic states (108 atoms): 71 s on 16 vCPUs (AMD EPYC 9R45).", "LDA relaxation of the unit cell in our DFT code, with starts or steps proposed by the learned potential PET-MAD, and its Berry phases, 2 runs (4 atoms): 21 to 89 s each on 8 vCPUs (AMD EPYC, Intel Xeon).", "LDA single points in our DFT code, with a search for lower electronic states (108 atoms): 75 s on 16 vCPUs (AMD EPYC 9755).", "HSE06 relaxation of the unit cell in our DFT code, with starts or steps proposed by the learned potential PET-MAD, 2 runs (4 atoms): 44 to 53 s each on 8 vCPUs (AMD EPYC, Intel Xeon).", "HSE06 single points in our DFT code, with a search for lower electronic states (108 atoms): 30 s on one H100.", "r²SCAN relaxation of the unit cell in our DFT code, with starts or steps proposed by the learned potential PET-MAD, and its Berry phases, 2 runs (4 atoms): 24 to 46 s each on 8 vCPUs (AMD EPYC).", "r²SCAN relaxations and elastic bands of a clean wall in our DFT code, with starts or steps proposed by the learned potential PET-MAD (108 atoms): 1,080 s on 16 vCPUs (AMD EPYC 9R45).", "r²SCAN single points in our DFT code, with a search for lower electronic states (108 atoms): 144 s on 16 vCPUs (AMD EPYC 9755).", "PBEsol relaxation of the unit cell in our DFT code, with starts or steps proposed by the learned potential PET-MAD, and its Berry phases, 2 runs (4 atoms): 27 to 52 s each on 8 vCPUs (AMD EPYC, Intel Xeon).", "PBEsol relaxations and elastic bands of a clean wall in our DFT code, with starts or steps proposed by the learned potential PET-MAD (108 atoms): 1,519 s on 16 vCPUs (AMD EPYC 9755).", "PBEsol single points in our DFT code, with a search for lower electronic states (108 atoms): 96 s on 16 vCPUs (AMD EPYC 9755)."]}